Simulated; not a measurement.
{"formula": "Sr8V6O19", "space_group": "C2", "property": "piezoelectric response", "method": {"name": "r²SCAN+U (U = 1 eV on V), from the Berry phases and stresses of strained cells, the Born charges and the vibrations at Γ, at 0 K, with those charges from Berry phases, and with the electronic permittivity in HSE06, in its magnetic order and averaged over that order's domains", "program": "dft", "known_error": "In our tests of r²SCAN on three crystals like wurtzite, d₃₃ was 2 to 20% from the measured one, and a soft crystal's coefficients, or those whose electrons' and atoms' parts largely cancel, can be much further off; none of those tests was on a magnet."}, "notes": ["Perturbation theory here doesn't take r²SCAN with spin, so the electronic permittivity, on which k² and g rest in part, is HSE06's. In our tests HSE06's electronic permittivity was 5% below the measured one in MnO, and 7 to 25% below PBEsol+U's in four oxides.", "The coefficients are the independent ones of one structural domain, in Voigt's notation, with x along a and y in the plane of a and b. e is for a held strain, and d for a free crystal. Both change sign in the inverted crystal.", "The remaining notes are on the crystal's structure and ground state.", "In our tests on oxides, the gap in r²SCAN with a U missed measured ones by 0.5 eV on average, and was about as often too wide as too narrow.", "r²SCAN+U can choose the wrong magnetic order, or give one to a crystal that really has none.", "With a U, an order of the d orbitals can distort a crystal far more than it really does."], "values": {"largest_longitudinal_e_C_per_m2": 0.58, "largest_longitudinal_d_pC_per_N": 2.5, "largest_shear_d_pC_per_N": 2.0, "size_of_hydrostatic_d_pC_per_N": 2.0, "largest_longitudinal_g_mV_m_per_N": 16.0, "largest_thickness_coupling_k2_percent": 0.9, "largest_shear_thickness_coupling_k2_percent": 0.2, "largest_clamped_film_e31f_C_per_m2": 0.1, "largest_harvesting_figure_GPa": 0.04, "e_C_per_m2": {"e14": 0.01, "e16": 0.09, "e21": 0.13, "e22": 0.58, "e23": 0.12, "e25": 0.03, "e34": 0.1, "e36": 0.02}, "d_pC_per_N": {"d14": 0.2, "d16": 1.3, "d21": -0.2, "d22": 2.5, "d23": -0.3, "d25": 0.2, "d34": 1.4, "d36": 0.4}, "elastic_constants_GPa": {"C11": 271, "C12": 80.0, "C13": 80.8, "C22": 249, "C23": 79.8, "C33": 270, "C44": 71.1, "C55": 80.4, "C66": 70.5, "C15": 1.0, "C25": 3.5, "C35": 1.1, "C46": -2.3}}, "structure": {"cell": {"a": 5.508, "b": 27.865, "c": 5.508, "beta": 90.47}, "sites": [["Sr", "2a", 0, 0, 0], ["Sr", "2a", 0, 0.1324, 0], ["Sr", "2a", 0, 0.7281, 0], ["Sr", "2a", 0, 0.8626, 0], ["Sr", "2b", 0, 0.229, 0.5], ["Sr", "2b", 0, 0.3627, 0.5], ["Sr", "2b", 0, 0.4995, 0.5], ["Sr", "2b", 0, 0.6303, 0.5], ["V", "2a", 0, 0.2924, 0], ["V", "2a", 0, 0.4273, 0], ["V", "2a", 0, 0.57, 0], ["V", "2b", 0, 0.0729, 0.5], ["V", "2b", 0, 0.7849, 0.5], ["V", "2b", 0, 0.9385, 0.5], ["O", "2a", 0, 0.2222, 0], ["O", "2a", 0, 0.3623, 0], ["O", "2a", 0, 0.4928, 0], ["O", "2a", 0, 0.64, 0], ["O", "2b", 0, 0.1413, 0.5], ["O", "2b", 0, 0.7193, 0.5], ["O", "2b", 0, 0.9994, 0.5], ["O", "4c", 0.2314, 0.7977, 0.7304], ["O", "4c", 0.2394, 0.5674, 0.2387], ["O", "4c", 0.2404, 0.9246, 0.7403], ["O", "4c", 0.2405, 0.9245, 0.2597], ["O", "4c", 0.247, 0.7938, 0.2519], ["O", "4c", 0.2483, 0.0669, 0.2524]], "relaxed_in": "r²SCAN+U (U = 1 eV on V)", "starting_structure": "a calculated one from the Materials Project"}, "ground_state": {"method": "r²SCAN+U", "program": "dft", "energy_above_hull_meV_per_atom": 6, "magnetic_order": "ferrimagnetic"}, "notes_on_the_results": {"notes": ["The longitudinal e is largest in size along b, at +0.58 C/m². Of that, −0.04 comes from the electrons with the atoms held, and +0.62 from the atoms' shifts.", "A plate's most nearly longitudinal thickness vibration has a coupling k² of up to 0.9%, with the plate's normal along b. Along it, the static permittivity with the cell held is 17.2, and the stiffness against stretching is 249 GPa. A shear thickness vibration's k² is up to 0.2%, with the normal along (x, y, z) = (0.08, 0.70, 0.71). Its motion is along (x, y, z) = (0.06, 0.74, −0.67), with an e of 0.18 C/m² in size and a stiffness at zero field of 89.6 GPa. The static permittivity along that normal is 21.7.", "In a film that its substrate holds in the plane, the transverse coefficient e₃₁,f, which is the charge on its faces for a stretch in the plane, is up to 0.10 C/m² in size, with the film's normal along (x, y, z) = (−0.64, 0.50, 0.59). With that normal, e₃₁,f is +0.10 C/m² for a stretch along (x, y, z) = (0.43, 0.86, −0.26), against +0.02 for one across that. Of the +0.10, −0.08 comes from the electrons with the atoms held, and +0.18 from the atoms' shifts, to which the vibration at 255 cm⁻¹ (70% O and 27% V, by kinetic energy) gives +0.36. The harvesting figure e₃₁,f²/ε is under 0.1 GPa.", "In size, the largest longitudinal d is 2.5 pC/N, along b. The largest voltage coefficient g of a plate with electrodes on its faces, which is d over the free crystal's permittivity, both along its normal, is 16.0 mV m/N, along b. The largest shear coefficient of any cut is 2.0 pC/N in size, with the field along (x, y, z) = (−0.37, 0.75, 0.55), and the shear in a plane that contains the field. The hydrostatic coefficient, which is the polarisation that an equal pressure on all sides gives, is 2.0 pC/N in size. For a field along the polar axis, in whichever sense gives the larger result, the least of the three principal strain coefficients is −0.3 pC/N. That is no further from zero than its error of 0.8 pC/N, so its sign isn't settled.", "For comparison, the crystal was relaxed again and calculated wholly in PBEsol, with a U of 2.4 eV on V. Its volume there is 1.6% smaller. Its gap on the k-mesh is then 0.28 eV. That gives a largest longitudinal e of 0.55 C/m² and d of 2.4 pC/N. That relaxation, and any run in PBEsol with phonons or Berry phases, count in this record's times, but not in its values.", "The remaining notes are on the crystal's structure and ground state.", "The crystal's relaxation began in space group Amm2 with 33 atoms in the primitive cell, and didn't keep that symmetry."]}, "run_times": {"this_property": ["r²SCAN+U finite-difference Γ-point phonons with their ground state (33 atoms, 112 k-points, spin-polarised): 7.6 min on one H100 GPU.", "r²SCAN+U single point with Berry-phase polarisation, 212 runs (33 atoms, spin-polarised): from 2.5 min (147 k-points) to 9.7 min (256 k-points) on 16 vCPUs (Intel Xeon), summing to 15 h.", "HSE06 single point (33 atoms, 24 k-points, spin-polarised): 86 min on 16 vCPUs (Intel Xeon).", "HSE06 DFPT permittivity and Born charges with their ground state (33 atoms, 24 k-points, further k-points of its own for the field's response, spin-polarised): 50 min on 32 vCPUs (Intel Xeon).", "PBEsol+U single point, 2 runs (33 atoms, 24 k-points, spin-polarised): 74 to 87 s each on 4 vCPUs (Intel Xeon).", "PBEsol+U single point (33 atoms, 120 k-points, spin-polarised): 2.1 min on 16 vCPUs (Intel Xeon).", "PBEsol+U search for the lowest filling of the orbitals (33 atoms, 9 k-points, spin-polarised, light settings): 6.0 min on 4 vCPUs (Intel Xeon 6975P-C).", "PBEsol+U relaxation, 2 runs (33 atoms, spin-polarised): 5 s (100 k-points, 2 steps) and 9 s (48 k-points, 11 steps) on one H100 GPU.", "PBEsol+U single point with band energies (33 atoms, 100 k-points, bands at 142 k-points, spin-polarised): 1.9 min on 16 vCPUs (AMD EPYC).", "PBEsol+U single point with band energies (33 atoms, 100 k-points, bands at 70 k-points, spin-polarised): 6 s on one H100 GPU.", "PBEsol+U DFPT Γ-point phonons, permittivity and Born charges with their ground state (33 atoms, 100 k-points, further k-points of its own for the field's response, spin-polarised): 55 min on 16 vCPUs (Intel Xeon).", "PBEsol+U single point with Berry-phase polarisation, 9 runs (33 atoms, 9×9×9 k-mesh, spin-polarised): 2.3 to 9.3 min each on 32 vCPUs, summing to 54 min.", "Together these used 338 vCPU-hours and 7.9 min of an H100."]}}